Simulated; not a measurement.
{"formula": "Fe2AlGe", "space_group": "P4/mmm", "property": "shifts of the vibrations at Γ with pressure", "method": {"name": "harmonic modes at Γ, from force constants by displacements in r²SCAN, in cells with 2% less and more volume, with the shape and atoms relaxed, in the same magnetic order", "program": "The DFT code, with our own scripts for the modes and their slopes", "known_error": "In our only test on a metal, Sb, the slope was nearly twice the measured one, while in 14 insulators without moments, half of 62 measured slopes, all under 10 cm⁻¹ per GPa, were met within 0.4."}, "notes": ["A Grüneisen parameter is −d ln ν/d ln V, and a slope is that times the frequency over the bulk modulus, both at zero pressure and 0 K.", "In our tests, two codes' Grüneisen parameters differed by up to 0.15 for lines above 170 cm⁻¹, and mostly by up to 0.4 for those from 90 to 150, and none under 90 was compared. For a line near 90 cm⁻¹ that pressure softens fast, they were −5.9 and −4.4.", "In our tests on 20 non-magnetic metals in r²SCAN, 1.5 times the k-points along each axis changed the highest line's Grüneisen parameter by 3% or less in 18, and by 10 and 14% in the other two.", "The k-points can move a metal's low modes far: in our tests a denser mesh raised one by half in one metal, and made a large imaginary one real in another.", "The remaining notes are on the crystal's structure and ground state.", "r²SCAN puts the magnetic metals Cr, Fe and Co too low in energy beside many of their compounds, so one that has been made can seem unstable, most of all where that element is among its competing phases.", "r²SCAN can give a metal moments that are too large, or that the real one lacks, and can choose the wrong order."], "caution": "Some of these results are doubtful; see the notes after them.", "values": {"highest_mode_slope_cm-1_per_GPa": 5.6, "highest_mode_gruneisen_parameter": 1.75, "least_gruneisen_parameter_of_modes_from_50_cm-1": 1.1, "modes": [{"frequency_cm-1": 159, "symmetry": "Eu", "allowed_in": "infrared", "gruneisen_parameter": 1.1, "slope_cm-1_per_GPa": 1.6, "kinetic_energy_and_motion": "Fe 58%, Ge 26%, Al 16%"}, {"frequency_cm-1": 177, "symmetry": "A2u", "allowed_in": "infrared", "gruneisen_parameter": 2.32, "slope_cm-1_per_GPa": 3.7, "kinetic_energy_and_motion": "Ge 65%, Fe 23%; stretches Fe–Ge"}, {"frequency_cm-1": 196, "symmetry": "B2u", "allowed_in": "neither Raman nor infrared", "gruneisen_parameter": 2.68, "slope_cm-1_per_GPa": 4.8, "kinetic_energy_and_motion": "Fe 100%"}, {"frequency_cm-1": 265, "symmetry": "Eu", "allowed_in": "infrared", "gruneisen_parameter": 1.64, "slope_cm-1_per_GPa": 4.0, "kinetic_energy_and_motion": "Fe 58%, Ge 36%; stretches Fe–Ge"}, {"frequency_cm-1": 320, "symmetry": "A2u", "allowed_in": "infrared", "gruneisen_parameter": 1.23, "slope_cm-1_per_GPa": 3.6, "kinetic_energy_and_motion": "Al 75%, Fe 24%"}, {"frequency_cm-1": 347, "symmetry": "Eu", "allowed_in": "infrared", "gruneisen_parameter": 1.75, "slope_cm-1_per_GPa": 5.6, "kinetic_energy_and_motion": "Al 65%, Fe 31%"}], "bulk_modulus_GPa": 109, "percent_change_of_axes_for_1_percent_of_volume": {"a": 0.23, "c": 0.54}}, "structure": {"cell": {"a": 4.04, "c": 3.002}, "sites": [["Fe", "2e", 0, 0.5, 0.5], ["Al", "1a", 0, 0, 0], ["Ge", "1c", 0.5, 0.5, 0]], "relaxed_in": "r²SCAN", "starting_structure": "a calculated one from the Alexandria database"}, "ground_state": {"method": "r²SCAN", "program": "dft", "energy_above_hull_meV_per_atom": 175, "magnetic_order": "antiferromagnetic", "kind_of_order_is_decided_in_this_method": false}, "notes_on_the_results": {"notes": ["If it's really a metal, free electrons largely hide the infrared lines.", "Its harmonic spectrum, by frozen waves, has a mode of 162i cm⁻¹ at X, so the crystal may distort at 0 K, and all of this is for the undistorted structure. r²SCAN can invent an imaginary mode in a magnetic metal: in our test it gave a stable ferromagnet (hcp Co) a large one, in two programs.", "The remaining notes are on the crystal's structure and ground state.", "The magnetic order is undecided, since a last start reached a state below the one that is given, and no other orders were tried there.", "Relaxed from the opposed order's symmetrised structure and larger moments, the crystal reaches a state with parallel spins that lies 33 meV per Fe below the state that is given."]}, "run_times": {"this_property": ["r²SCAN relaxation in a fixed cell, 5 runs (4 atoms, 4,312 k-points, spin-polarised, 1 step): 16 to 20 s each on 16 vCPUs (AMD EPYC), summing to 93 s.", "r²SCAN finite-difference Γ-point phonons with their ground state, 3 runs (4 atoms, 3,840 k-points, spin-polarised): 4.2 to 7.6 min each on 16 vCPUs (Intel Xeon), summing to 18 min.", "Together these used 5.2 vCPU-hours."]}}